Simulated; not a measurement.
{"formula": "Ca2Ti7O16", "space_group": "R-3", "property": "electric field gradients and quadrupole couplings", "method": {"name": "r²SCAN", "program": "dft", "known_error": "In our tests on 74 crystals, 83 quadrupole couplings of various elements lay typically 10% from the measured ones, and within 25% four times in five, though small ones can be far off."}, "notes": ["The gradients are for atoms at rest. Vzz is the tensor's principal value of largest size. A coupling is the size of eQVzz/h, for the isotope's tabulated quadrupole moment Q (Stone, IAEA, INDC(NDS)-0833, 2021). A site's number counts its element's sites in the structure's order.", "The remaining notes are on the crystal's structure and ground state.", "The gap in r²SCAN is typically 20 to 30% too narrow, by our tests."], "structure": {"cell": {"a": 6.033, "c": 24.752}, "sites": [["Ca", "6c", 0, 0, 0.3327], ["Ti", "3a", 0, 0, 0], ["Ti", "18f", 0.0006, 0.3767, 0.1157], ["O", "6c", 0, 0, 0.2341], ["O", "6c", 0, 0, 0.428], ["O", "18f", 0.0087, 0.7285, 0.9573], ["O", "18f", 0.0186, 0.7327, 0.1367]], "relaxed_in": "r²SCAN", "starting_structure": "a guess, made by putting other elements into another crystal's structure, and relaxing or resizing it with learned potentials"}, "values": {"sites": {"Ca": {"Vzz_1e21_V_per_m2": -1.61, "asymmetry": 0.0, "isotope": "43Ca", "quadrupole_coupling_size_MHz": 1.58, "highest_NQR_line_MHz": 0.34}, "Ti1": {"Vzz_1e21_V_per_m2": 2.35, "asymmetry": 0.0, "Vzz_axis": "along c", "isotope": "49Ti", "quadrupole_coupling_size_MHz": 14.0, "highest_NQR_line_MHz": 3.01}, "Ti2": {"Vzz_1e21_V_per_m2": 5.81, "asymmetry": 0.49, "Vzz_axis": "at 81° to its shortest bond (to O)", "isotope": "49Ti", "quadrupole_coupling_size_MHz": 34.7, "highest_NQR_line_MHz": 7.25}, "O1": {"Vzz_1e21_V_per_m2": -1.23, "asymmetry": 0.0, "isotope": "17O", "quadrupole_coupling_size_MHz": 0.764, "highest_NQR_line_MHz": 0.229}, "O2": {"Vzz_1e21_V_per_m2": -1.08, "asymmetry": 0.0, "isotope": "17O", "quadrupole_coupling_size_MHz": 0.668, "highest_NQR_line_MHz": 0.2}, "O3": {"Vzz_1e21_V_per_m2": -2.78, "asymmetry": 0.35, "isotope": "17O", "quadrupole_coupling_size_MHz": 1.72, "highest_NQR_line_MHz": 0.504}, "O4": {"Vzz_1e21_V_per_m2": -1.38, "asymmetry": 0.46, "isotope": "17O", "quadrupole_coupling_size_MHz": 0.856, "highest_NQR_line_MHz": 0.247}}}, "ground_state": {"method": "r²SCAN", "program": "dft", "energy_above_hull_meV_per_atom": 43, "magnetic_order": "none"}, "run_times": {"this_property": ["r²SCAN single point with electric field gradients (25 atoms, 196 k-points): 7 s on 16 vCPUs (AMD EPYC)."]}}